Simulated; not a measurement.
{"formula": "RhPb", "space_group": "P6/mmm", "property": "surface energy and work function", "of": {"face": "(0 0 0 1)", "termination": "half a plane of Pb, with Rh3Pb at 2.23 Å beneath it as cut"}, "method": {"name": "r²SCAN on a slab", "program": "dft", "known_error": "In our r²SCAN tests, work functions were 0.2 eV too low on average and up to 0.7 (37 faces of 16 crystals), and five elements' mean surface energies within 21% of measurement; compounds' are untested."}, "notes": ["The surface stress is rough: in our test on one face of a metal, it went from 0.8 to 1.9 N/m with the mesh and the thickness.", "The cut leaves half of one plane on each side, and a face that ends in a whole plane can have very different values.", "The cut breaks 21.3 Rh–Pb (2.77 Å) and 3.5 Pb–Pb (3.29 Å) bonds per nm², for the two new faces together.", "The slab is bare and stoichiometric. A learned potential (PET-OMat) chose its cut and starting positions, from which r²SCAN relaxed it, with its middle held. A reconstruction may have been missed, and no other thickness was tried.", "The values leave out spin–orbit coupling.", "The remaining notes are on the crystal's structure and ground state.", "A real form can lie above another if it is made at high pressure or temperature. DFT can also misrank two forms, as r²SCAN puts rutile above anatase, and hcp Co above bcc."], "caution": "The crystal's structure or ground state is in some doubt; see the notes after the results.", "values": {"surface_energy_J_per_m2": 0.94, "work_function_eV": 4.18, "tensile_surface_stress_averaged_over_directions_N_per_m": 1.9, "outer_atoms_move_out_from_slab_middle_A": {"Pb": -0.05}}, "structure": {"cell": {"a": 5.705, "c": 4.458}, "sites": [["Rh", "3f", 0.5, 0, 0], ["Pb", "1a", 0, 0, 0], ["Pb", "2d", "1/3", "2/3", 0.5]], "relaxed_in": "r²SCAN", "starting_structure": "a measured one from the Crystallography Open Database", "slab": {"atoms": 36, "thickness_A": 13.4, "surface_cell": {"a": 5.71, "b": 9.88, "gamma": 90.0}}}, "ground_state": {"method": "r²SCAN", "program": "dft", "energy_above_hull_meV_per_atom": 9, "magnetic_order": "none"}, "notes_on_the_results": {"notes": ["Another cut of this face gives 0.94 J/m², as the mean of its two sides.", "The remaining notes are on the crystal's structure and ground state.", "The crystal lies 9 meV per atom above another structure of this formula, one from our own calculations in space group P-62m."]}, "run_times": {"this_property": ["The learned potential PET-OMat, first guess at the structure, which DFT may not use (6 atoms): 8 s on 4 vCPUs (AMD EPYC).", "The learned potential PET-OMat, screening and relaxations of candidate slabs, 3 runs (at most 112 atoms): from 47 s (1 face) to 3.3 min (12 faces) on 16 vCPUs (AMD EPYC), summing to 5.2 min.", "r²SCAN relaxation in a fixed cell, 6 runs (cell with vacuum): from 13 s (18 atoms, 49 k-points, 4 steps) to 88 s (60 atoms, 21 k-points, 6 steps) on 16 vCPUs (AMD EPYC), summing to 4.5 min.", "r²SCAN single point, 4 runs: from 14 s (6 atoms, 1,500 k-points) to 51 s (6 atoms, 1,820 k-points) on 4 vCPUs (AMD EPYC), summing to 2.3 min.", "r²SCAN single point, 8 runs: from 20 s (12 atoms, 900 k-points) to 3.7 min (30 atoms, 100 k-points, cell with vacuum) on 16 vCPUs, summing to 8.8 min.", "Together these used 5.1 vCPU-hours.", "These runs were for 6 cuts of its faces together."]}}